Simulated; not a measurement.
{"formula": "Li3Zn2SbO6", "space_group": "C2/m", "property": "phonon spectrum", "method": {"name": "harmonic phonons by finite displacements in r²SCAN", "program": "The DFT code for the forces and phonopy 4.13 for the dynamical matrices, with our own scripts for the force constants, their interpolation and the sums", "known_error": "In our tests of r²SCAN on insulators without moments, the highest optical frequency at Γ, without any longitudinal shift, was typically 1.3% from the measured one (91 crystals) and the entropy at 298 K 1.2% (62), with nine in ten within about 6 and 4%, but one soft polar mode was 30% too low. Those tests had phonopy's usual interpolation, and not this one, which hasn't been tested against measurement. It's least sure for the softest sound waves, which it can make too stiff or too soft, and so for the displacements, above all in layers, chains or molecules."}, "notes": ["The force constants are from frozen waves at 6 distinct wavevectors, on a superlattice that is at least 10 Å across.", "The LO–TO splitting is from Born charges and ε∞ found by perturbation theory with r²SCAN.", "The optical frequencies at Γ are without the shift of the longitudinal modes.", "The sums over the modes are given whether or not the crystal survives to each temperature, and leave out anharmonicity and thermal expansion.", "An instability between the calculated wavevectors could be missed, as could a weak one to a uniform strain.", "The Debye temperature is that of a Debye spectrum with the same mean frequency, and can lie far from the usual one, which rests on the sound waves.", "Wavevectors q are in the reciprocal axes of the conventional cell. After ≡ comes the shortest equivalent one.", "The values leave out spin–orbit coupling.", "The remaining notes are on the crystal's structure and ground state.", "The gap in r²SCAN is typically 20 to 30% too narrow, by our tests."], "values": {"has_imaginary_modes": false, "highest_frequency_cm-1": 682, "optical_frequencies_at_gamma_cm-1": [99, 109, 153, 184, 202, 213, 217, 233, 239, 250, 266, 297, 301, 302, 303, 313, 324, 331, 337, 367, 388, 406, 442, 448, 453, 485, 505, 525, 533, 570, 581, 593, 635], "highest_longitudinal_frequency_at_gamma_cm-1": 682, "frequencies_at_zone_boundary_cm-1": {"q = (0, 0, 1/2)": [64, 68, 109, 123, 126, 138, 175, 207, 210, 225, 230, 245, 247, 282, 282, 287, 306, 307, 319, 326, 341, 374, 385, 410, 437, 444, 448, 452, 481, 521, 528, 572, 579, 587, 652, 655], "q = (1, 0, 0) ≡ (0, 1, 0)": [71, 86, 94, 126, 151, 157, 177, 207, 216, 217, 221, 228, 234, 273, 289, 291, 301, 314, 324, 334, 359, 366, 369, 382, 395, 423, 473, 475, 502, 502, 526, 562, 572, 602, 646, 661], "q = (1/2, 1/2, 0)": [79, 90, 126, 137, 158, 158, 179, 196, 209, 223, 231, 234, 255, 270, 274, 276, 290, 322, 333, 343, 363, 377, 377, 390, 400, 407, 454, 474, 489, 499, 555, 570, 573, 594, 645, 651], "q = (1/2, 1/2, 1/2)": [93, 105, 107, 121, 139, 156, 182, 188, 203, 225, 232, 233, 244, 247, 256, 274, 303, 309, 333, 347, 353, 360, 366, 400, 402, 425, 436, 490, 494, 515, 532, 560, 599, 599, 628, 649], "q = (1, 0, 1/2) ≡ (0, 1, 1/2)": [110, 114, 127, 143, 148, 158, 159, 186, 211, 224, 225, 235, 236, 266, 268, 271, 298, 319, 321, 344, 363, 369, 377, 392, 396, 405, 442, 487, 492, 513, 564, 573, 586, 606, 607, 645]}, "dispersion_cm-1": {"(ζ, 0, 0)": {"ζ = 0": [0, 0, 0, 102, 109, 174, 184, 202, 213, 233, 236, 239, 250, 267, 297, 301, 303, 312, 313, 325, 331, 367, 388, 404, 442, 448, 453, 481, 505, 515, 525, 533, 581, 586, 635, 680], "ζ = 1/2*": [73, 102, 119, 123, 158, 158, 185, 194, 201, 228, 240, 244, 247, 256, 270, 271, 307, 328, 334, 343, 359, 377, 380, 389, 394, 405, 454, 476, 484, 506, 551, 563, 576, 601, 639, 657], "ζ = 1": [71, 86, 94, 126, 151, 157, 177, 207, 216, 217, 221, 228, 234, 273, 289, 291, 301, 314, 324, 334, 359, 366, 369, 382, 395, 423, 473, 475, 502, 502, 526, 562, 572, 602, 646, 661]}, "(0, ζ, 0)": {"ζ = 0": [0, 0, 0, 99, 109, 153, 200, 202, 213, 217, 239, 250, 254, 266, 297, 301, 302, 303, 324, 331, 337, 367, 373, 406, 442, 448, 453, 485, 505, 516, 525, 533, 570, 593, 635, 680], "ζ = 1/2*": [42, 77, 88, 111, 123, 160, 184, 186, 223, 225, 237, 242, 257, 263, 274, 277, 312, 314, 329, 340, 351, 358, 370, 404, 408, 427, 473, 479, 494, 515, 523, 554, 569, 597, 639, 673], "ζ = 1": [71, 86, 94, 126, 151, 157, 177, 207, 216, 217, 221, 228, 234, 273, 289, 291, 301, 314, 324, 334, 359, 366, 369, 382, 395, 423, 473, 475, 502, 502, 526, 562, 572, 602, 646, 661]}, "(0, 0, ζ)": {"ζ = 0": [0, 0, 0, 109, 111, 154, 184, 202, 213, 217, 233, 239, 250, 270, 297, 301, 303, 303, 313, 331, 332, 367, 388, 406, 442, 448, 453, 471, 505, 525, 533, 541, 581, 585, 635, 670], "ζ = 1/4*": [43, 45, 94, 110, 110, 148, 180, 205, 210, 220, 231, 243, 251, 266, 294, 296, 306, 307, 313, 335, 344, 349, 400, 408, 432, 444, 455, 462, 487, 527, 530, 557, 580, 587, 641, 665], "ζ = 1/2": [64, 68, 109, 123, 126, 138, 175, 207, 210, 225, 230, 245, 247, 282, 282, 287, 306, 307, 319, 326, 341, 374, 385, 410, 437, 444, 448, 452, 481, 521, 528, 572, 579, 587, 652, 655]}}, "density_of_states": {"bin_width_cm-1": 40, "percent_of_modes": [0, 2, 7, 6, 7, 11, 10, 6, 10, 8, 6, 4, 5, 5, 5, 3, 4, 0]}, "mean_frequency_cm-1": 337, "mean_frequency_by_element_cm-1": {"Li": 304, "Zn": 179, "Sb": 240, "O": 423}, "debye_temperature_of_the_mean_frequency_K": 647, "widest_gap_cm-1": 0, "zero_point_energy_meV_per_atom": 62.7, "vibrational_free_energy_meV_per_atom": {"50 K": 63, "100 K": 61, "200 K": 53, "298 K": 37, "600 K": -49, "1000 K": -220}, "vibrational_entropy_J_per_K_mol_atoms": {"50 K": 0.9, "100 K": 4.1, "200 K": 12.1, "298 K": 19.2, "600 K": 34.5, "1000 K": 46.7}, "isochoric_heat_capacity_J_per_K_mol_atoms": {"50 K": 2.3, "100 K": 7.5, "200 K": 15.7, "298 K": 19.7, "600 K": 23.4, "1000 K": 24.4}, "isochoric_specific_heat_at_298_K_J_per_g_K": 0.639, "mean_on_site_force_constant_N_per_m": {"Li": 43, "Zn": 153, "Sb": 619, "O": 188}, "rms_displacement_along_one_axis_at_298_K_Å": {"Li": 0.149, "Zn": 0.081, "Sb": 0.061, "O": 0.079}, "rms_displacement_along_one_axis_at_0_K_Å": {"Li": 0.098, "Zn": 0.042, "Sb": 0.03, "O": 0.055}, "rms_displacement_by_axis_at_298_K_Å": {"Li": {"a": 0.171, "b": 0.147, "c": 0.14}, "Zn": {"a": 0.07, "b": 0.069, "c": 0.099}, "Sb": {"a": 0.058, "b": 0.057, "c": 0.068}, "O": {"a": 0.079, "b": 0.077, "c": 0.081}}}, "measured": ["Measured: Debye temperature 515 K (polycrystal, calorimetric, relaxation calorimetry)."], "structure": {"cell": {"a": 5.246, "b": 9.035, "c": 5.181, "beta": 110.21}, "sites": [["Li", "2a", 0, 0, 0], ["Li", "4g", 0, 0.329, 0], ["Zn", "4h", 0, 0.1664, 0.5], ["Sb", "2d", 0, 0.5, 0.5], ["O", "4i", 0.263, 0, 0.7284], ["O", "8j", 0.235, 0.3425, 0.7356]], "relaxed_in": "r²SCAN", "starting_structure": "a calculated one from the Materials Project"}, "ground_state": {"method": "r²SCAN", "program": "dft", "energy_above_hull_meV_per_atom": 13, "magnetic_order": "none"}, "notes_on_the_results": {"notes": ["For the interpolation, each force constant, apart from the dipoles' part, which is summed by Ewald's method, is shared among its pair's periodic images, with weights that fall as the seventh power of their distance, and the shares are then adjusted to meet Born and Huang's conditions of rotational invariance and zero stress. That leaves the modes at the superlattice's own wavevectors as they were calculated.", "The zone's boundary is listed only where a wave doubles the cell. The softest mode there has 40% of its kinetic energy on Zn, 36% on Sb and 23% on O, and moves the atoms mostly along b.", "The spectrum has no gap wider than 6 cm⁻¹.", "The dispersion's lines are in the reciprocal axes of the conventional cell, and run from Γ up to the wave that doubles the primitive cell. A point with * is interpolated, which is least sure for the lowest branches, and can make a real mode imaginary, or an imaginary one real. At ζ = 0 the longitudinal modes have their shift for that direction."]}, "run_times": {"this_property": ["r²SCAN single point, 27 runs (12 atoms, 192 k-points): 12 to 32 s each on 4 vCPUs (AMD EPYC), summing to 8.9 min.", "r²SCAN single point, 72 runs (24 atoms, 96 k-points): 9 to 16 s each on 16 vCPUs (AMD EPYC), summing to 15 min.", "r²SCAN DFPT permittivity and Born charges with their ground state (12 atoms, 100 k-points, further k-points of its own for the field's response): 10 s on 16 vCPUs (AMD EPYC).", "phonopy, phonon spectrum and thermal properties from given force constants (12 atoms): 5 s on 4 vCPUs (AMD EPYC).", "phonopy, phonon spectrum and thermal properties from given force constants (12 atoms): 38 s on 1 vCPU (Intel Xeon).", "phonopy, phonon density of states from given force constants (12 atoms): 15 s on 1 vCPU (Intel Xeon).", "phonopy, phonon dispersion from given force constants (12 atoms): 1 s on 1 vCPU (Intel Xeon).", "Together these used 4.6 vCPU-hours."]}}